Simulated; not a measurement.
{"formula": "AgCd2InS4", "space_group": "I-42m", "property": "point defect", "of": {"defect": "In on Cd's site"}, "method": {"name": "DD-RSH-CAM supercell at one k-point, with the atoms held where r²SCAN+rVV10 left them after a search in PBEsol, and corrected for its size", "program": "VASP 6.6.1, with our DFT code for the band gap and the permittivities, and pydefect 0.10.1 for the correction", "known_error": "This sort of defect wasn't checked systematically, but donors' levels deeper than 0.1 eV were 0.4 eV from measured ones on average, and anion vacancies' 0.2 eV."}, "notes": ["Charges from +1 to −1 were calculated, in a supercell of 48 atoms whose images lie 10.9 Å apart. There, at one mean-value k-point, away from Γ, VASP relaxed eight defect structures with PBEsol, and then, with r²SCAN+rVV10, the best at each charge that the defect held. A relaxation stops, often at its first step in the second functional, once it is predicted to gain under 4 meV more in the first or 8 meV in the second, and that gain is counted. One that runs out of steps may have up to 50 meV left. The size correction (after Kumagai and Oba) uses a static permittivity of 9.1 to 9.3 by axis.", "Only the nearest neighbours are listed, so longer bonds may be left out.", "A shallow level's depth isn't the hybrid's own, since the model takes its mass and permittivity from the study in r²SCAN.", "The remaining notes are on the crystal's structure and ground state.", "r²SCAN+rVV10 puts Cu's and Ag's filled d levels too high, so such a compound's gap is typically 0.6 to 1.1 eV too narrow, and can close."], "values": {"host_band_gap_eV": 2.3, "stable_charges": [1, 0], "transition_levels": [{"charges": "+1/0", "above_valence_band_eV": 2.27, "below_conduction_band_eV": 0.03, "kind": "shallow donor"}]}, "structure": {"cell": {"a": 5.864, "c": 11.463}, "sites": [["Ag", "2a", 0, 0, 0], ["Cd", "4d", 0, 0.5, 0.25], ["In", "2b", 0, 0, 0.5], ["S", "8i", 0.2444, 0.2444, 0.377]], "relaxed_in": "r²SCAN+rVV10", "starting_structure": "a calculated one from the Alexandria database"}, "ground_state": {"method": "r²SCAN+rVV10", "program": "our DFT code", "energy_above_hull_meV_per_atom": 5, "magnetic_order": "none"}, "notes_on_the_results": {"notes": ["VASP then ran DD-RSH-CAM on three of the defect's structures and on the perfect cell, with the atoms held. Those are the states that were stable in r²SCAN or might become so, and the hybrid hasn't tested any other charge. The valence-band top is the perfect cell's highest level, moved by r²SCAN's step from its k-point to the true top, and the gap of 2.3 eV is DD-RSH-CAM's by our DFT code. DD-RSH-CAM's share of exact exchange falls from 100% at short range to 17% at long range, which is the inverse of the crystal's electronic permittivity, and is half way between at 0.4 Å.", "As the Fermi level rises through the gap, the defect's charge goes from +1 to 0. (+1/0) is shallow: no deeper state of its electron was found, and a hydrogen-like model with a calculated band mass of 0.16 free-electron masses binds it by roughly 0.025 eV. No negative state was found to be stable in the gap.", "Counting from the valence-band top, the study from r²SCAN+rVV10's energies, in HSE06's gap of 1.8 eV, has (+1/0) shallow, about 0.025 eV from the conduction-band bottom by a hydrogen-like model.", "At a charge of +1, it has 4 S at 2.47 Å, where Cd had 4 S at 2.53 Å.", "At a charge of −1 the extra electrons spread widely from each of the search's usual starting structures that settled in PBEsol, whose conduction band lies too low. So three distorted starting structures were relaxed again at a k-point where that band lies 0.65 eV higher. The lowest structure that kept those electrons localised was relaxed in r²SCAN+rVV10 at the usual k-point, and kept them there too."]}, "run_times": {"this_property": ["Our DFT code, r²SCAN DFPT permittivity and Born charges with their ground state (8 atoms, 147 k-points, 8×8×8 k-mesh for the density and further k-points of its own for the field's response): 34 s on 16 vCPUs (AMD EPYC).", "Our DFT code, RPA@r²SCAN dielectric matrix at one q-point with its ground state (8 atoms, 4 k-points, 822 empty bands, 150 eV screening cutoff): 16 s on 16 vCPUs (AMD EPYC).", "Our DFT code, DD-RSH-CAM single point (8 atoms, 75 k-points): 41 s on 16 vCPUs (AMD EPYC).", "Our DFT code, r²SCAN single point, 2 runs (8 atoms): 9 s (75 k-points) and 10 s (200 k-points) on 4 vCPUs (AMD EPYC).", "Our DFT code, r²SCAN single point with band energies, 3 runs (8 atoms): from 7 s (75 k-points, bands at 3 k-points) to 15 s (75 k-points, bands at 49 k-points) on 4 vCPUs (AMD EPYC), summing to 32 s.", "Our DFT code, HSE06 single point (8 atoms, 75 k-points): 25 s on 16 vCPUs (AMD EPYC).", "Our DFT code, r²SCAN DFPT Γ-point phonons, permittivity and Born charges with their ground state (8 atoms, 147 k-points, 8×8×8 k-mesh for the density and further k-points of its own for the field's response): 71 s on 16 vCPUs (AMD EPYC).", "pydefect, finite-size charge corrections, 13 runs: 2 to 3 s each on 4 vCPUs, summing to 35 s.", "Its runs, timed or not, include those on the perfect crystal, and the semilocal search for the defect's structures."]}}